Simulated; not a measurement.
{"formula": "Rb2Ag2USe4", "space_group": "C2/m", "property": "magnetic ordering temperature, exchange couplings and magnons", "method": {"name": "r²SCAN+rVV10 fit to collinear orders' energies, with a classical Monte Carlo", "program": "The DFT code and UppASD 6.0.2", "known_error": "Our tests had too few crystals with such spins to give its error."}, "notes": ["The couplings are from the energies of collinear orders, with the relaxed crystal held. 14 runs were made, in cells of up to 36 atoms. The k-meshes have 24 to 48 points.", "The Curie–Weiss temperature is much rougher than an ordering temperature, and can have the wrong sign where couplings compete.", "With the same couplings, quantum spins S would have mean-field and Curie–Weiss temperatures (S + 1)/S times as large as these classical ones.", "The remaining notes are on the crystal's structure and ground state.", "A partly filled 5f shell has several states in r²SCAN, and a calculation can end in one that is up to 0.1 eV per atom above the lowest, with another gap and another ranking of the magnetic orders.", "The ground state's moments on uranium are the spins alone, without the orbital moments that spin–orbit coupling brings. The real moments on uranium, and their order, may be quite different, or they may vanish.", "r²SCAN puts the filled 5f levels of uranium too high and the empty ones too low, so the real gap may be much wider than r²SCAN's.", "r²SCAN+rVV10 can choose the wrong magnetic order, or give one to a crystal that really has none."], "caution": "Some of these results are doubtful; see the notes after them.", "values": {"neel_temperature_K": null}, "structure": {"cell": {"a": 15.422, "b": 4.264, "c": 8.097, "beta": 109.81}, "sites": [["Rb", "4i", 0.1341, 0, 0.5705], ["Ag", "4i", 0.3177, 0, 0.0165], ["U", "2a", 0, 0, 0], ["Se", "4i", 0.1923, 0, 0.1928], ["Se", "4i", 0.4889, 0, 0.2348]], "relaxed_in": "r²SCAN+rVV10", "starting_structure": "a calculated one from the Alexandria database"}, "ground_state": {"method": "r²SCAN+rVV10", "program": "dft", "energy_above_hull_meV_per_atom": 0, "magnetic_order": "antiferromagnetic"}, "notes_on_the_results": {"notes": ["Those differ slightly, which adds to the error of any difference between the runs, and can by itself fail a check.", "Because of the f moments of U, none of the figures below is given as a value.", "They are fitted to E = −Σ J e·e over pairs of unit vectors, so a positive J favours parallel spins. There are 4 couplings, out to 8.5 Å, which take in those of longer bonds. Of the couplings, 1 is too small to tell from none, and taken as none. The fit misses the energies by 0.07 meV per spin, where those energies span 13 meV per spin. The spins are U 2.0 μB, by the orders' net moments. Spin–orbit coupling is left out, and the functional describes the f moments of U badly, so what follows may be far from the truth.", "The chief couplings in meV, each with the first atom's number of such neighbours and how their spins lie: U–U +5.98 (2 at 4.26 Å, parallel), −0.30 (4 at 8.00 Å, opposed), +0.15 (2 at 8.53 Å, parallel).", "All of one atom's couplings add up to: U +13.5 meV. In such a sum each counts as positive where it favours this order. In the model, parallel spins lie 1.2 meV per spin above this order, with the structure held.", "In the model this order is stable against every small turn, so no spiral, canting or other order lies lower.", "In a classical Monte Carlo (UppASD) it orders at 14 K, against 52 K in mean field. In one direction its order has next to no stiffness, since its layers or chains are hardly coupled or since couplings cancel, and a lone layer or chain of such spins never quite orders. So the Monte Carlo's figure is only an estimate: the temperature at which the order spreads across the finite sample that was simulated, or across one of its layers. Whether and where the real crystal orders would depend on its anisotropy and on quantum fluctuations, which are left out. The Curie–Weiss temperature is +43 K for these classical spins.", "Magnons, by UppASD's linear spin-wave theory without anisotropy: their band is 25 meV wide, and long waves travel at 2.6 km/s in the fastest direction. The long waves' speed in the slowest direction couldn't be settled."]}, "run_times": {"this_property": ["r²SCAN+rVV10 single point, 6 runs (18 atoms, spin-polarised): from 4.4 min to 8.7 min (both of those: 40 k-points) on 16 vCPUs (Intel Xeon), summing to 38 min.", "r²SCAN+rVV10 single point, 8 runs (spin-polarised): from 73 s (18 atoms, 45 k-points) to 6.0 min (36 atoms, 24 k-points) on 16 vCPUs (Intel Xeon), summing to 18 min.", "UppASD, classical Heisenberg Monte Carlo temperature scan with the model's ground state and spin waves (2 spins and 8 couplings per cell, supercells of some thousands of spins): 28 s on 16 vCPUs (AMD EPYC).", "Together these used 15 vCPU-hours."]}}